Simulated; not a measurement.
{"formula": "Na14Mg2Te9", "space_group": "P-3", "property": "point defect", "of": {"defect": "Mg on Na's site", "site": ["Na", "2c", 0, 0, 0.251]}, "method": {"name": "r²SCAN+rVV10 supercell at one k-point, searched from several starting structures in PBEsol, corrected for its size, and set against HSE06's band edges", "program": "VASP 6.6.1, with our DFT code for the band edges and the permittivity, and pydefect 0.10.1 for the correction"}, "notes": ["Charges from +1 to −1 were calculated, in a supercell of 75 atoms whose images lie 15.1 Å apart. There, at one mean-value k-point, away from Γ, VASP relaxed 13 defect structures with PBEsol, and then, with r²SCAN+rVV10, the best at each charge that the defect held. A relaxation stops, often at its first step in the second functional, once it is predicted to gain under 4 meV more in the first or 8 meV in the second, and that gain is counted. One that runs out of steps may have up to 50 meV left. The size correction (after Kumagai and Oba) uses a static permittivity of 6.5 to 6.7 by axis. Of three sites it is on the one that is lowest at a charge of +1, by 0.03 and 0.12 eV in PBEsol. Its other charges were started only there, and on another site its levels may differ.", "The remaining notes are on the crystal's structure and ground state.", "The gap in r²SCAN+rVV10 is typically 20 to 30% too narrow, by our tests.", "With spin–orbit coupling a gap in r²SCAN+rVV10 is usually too narrow, so it needn't be nearer the real one than the gap without."], "caution": "Some of these results are doubtful; see the notes after them.", "structure": {"cell": {"a": 8.786, "c": 12.303}, "sites": [["Na", "2c", 0, 0, 0.251], ["Na", "6g", 0.0241, 0.3498, 0.0891], ["Na", "6g", 0.0538, 0.682, 0.4078], ["Mg", "2d", "1/3", "2/3", 0.7422], ["Te", "1a", 0, 0, 0], ["Te", "2d", "1/3", "2/3", 0.9715], ["Te", "6g", 0.0465, 0.6938, 0.6629]], "relaxed_in": "r²SCAN+rVV10", "starting_structure": "a calculated one from the Alexandria database"}, "values": {"host_band_gap_eV": 3.03, "stable_charges": [1, 0], "further_charges_may_be_stable": true, "transition_levels": [{"charges": "+1/0", "above_valence_band_eV": null, "below_conduction_band_eV": null}], "formation_energy_with_fermi_level_at_valence_band_top_eV": {"+1": -1.78, "0": null, "-1": 5.04}, "formation_energy_with_fermi_level_in_mid_gap_eV": -0.27, "growth_for_these_energies": {"favours_the_defect": "most", "chemical_potentials_from_elements_at_0_K_eV": {"Mg": 0.0, "Na": -0.59}, "in_equilibrium_with": ["the phases into which the crystal would decompose, in its place", "elemental Mg", "solid Na₂Te from the Materials Project", "solid Na₆MgTe₄ (structure by analogy)"]}, "opposite_growth": {"chemical_potentials_from_elements_at_0_K_eV": {"Mg": -2.04, "Na": -1.61}, "in_equilibrium_with": ["the phases into which the crystal would decompose, in its place", "solid Na₂Te from the Materials Project", "solid Na₆MgTe₄ (structure by analogy)", "solid NaTe₃ from the Materials Project"], "adds_to_formation_energy_eV": 1.02}, "unpaired_electrons": {"+1": 0, "0": 1}}, "ground_state": {"method": "r²SCAN+rVV10", "program": "our DFT code", "energy_above_hull_meV_per_atom": 7, "magnetic_order": "none"}, "notes_on_the_results": {"notes": ["Aligned by the mean electrostatic potential, HSE06's valence-band top lies 0.27 eV below r²SCAN+rVV10's, and its conduction-band bottom 0.04 eV above r²SCAN+rVV10's, whose gap is 2.72 eV with the supercell's settings. These values leave out spin–orbit coupling, which narrows the ground state's gap by 0.23 eV. Unless it is said below, a deep level stays put while those edges move, so its depth changes by that edge's shift.", "It isn't known whether the defect can turn negative.", "At a charge of +1, it has 4 Te at 2.85 to 2.90 Å and 6 Na at 3.65 to 3.71 Å, where Na had 4 Te at 3.10 Å and 6 Na at 3.58 to 3.62 Å. At a charge of 0 the defect has the localised electron. 27% of its orbital is on one Mg, with 46% in all on four Te nearby. The Mg's 4 bonds to Te, of 2.85 to 2.90 Å, lengthen by 0.19 Å.", "These energies put the crystal 7 meV per atom above its competing phases of other formulas, which is within the functional's error, so it is taken as level with them, which narrows the chemical potentials' range or fixes them.", "At a charge of −1 the extra electrons spread widely from each of the search's usual starting structures that settled in PBEsol, whose conduction band lies too low. So four distorted starting structures were relaxed again at a k-point where that band lies 0.46 eV higher. The lowest structure that kept those electrons localised was relaxed in r²SCAN+rVV10 at the usual k-point, and kept them there too.", "These further numbers aren't settled. The distortion that traps the electron costs 0.54 eV, so that its light would peak at 2.40 eV.", "At a charge of 0 the electron is loosely trapped. In our tests such ones came out up to 1.1 eV deeper than in HSE06, so that charge's energy and levels aren't settled.", "These numbers aren't settled, and are only for information. With the Fermi level at the valence-band top, the formation energy came out at 1.16 eV at a charge of 0. A localised carrier's energy is from an orbital of the distorted cell without it, and moves with its band edge from r²SCAN to HSE06. Counted from the valence-band top, the runs put the level (+1/0) at 2.94 eV.", "With the Fermi level less than 1.78 eV above the valence-band top its energy is below zero, so it would form until it had pushed the Fermi level back.", "Only the nearest neighbours are listed, so longer bonds may be left out. HSE06 often makes so wide a gap too narrow, by a few tenths of an eV or, in the widest, by over 2 eV, so levels may lie further from one edge or both than is given, and one just inside the true gap may be missed. The edges' error also passes into the formation energies of charged states, and of those with a shallow or localised carrier.", "The remaining notes are on the crystal's structure and ground state.", "The ground state's band edges weren't searched for again with spin–orbit coupling, so its gap with that may be too wide."], "on_the_method": {"known_error": "This sort of defect wasn't checked systematically, but donors' levels deeper than 0.1 eV were 0.4 eV from measured ones on average, and anion vacancies' 0.6 eV; formation energies were 0.5 eV off for Schottky and Frenkel pairs, nearly all in halides, and a like calculation of neutral oxygen vacancies was 0.8 eV off."}}, "run_times": {"this_property": ["Our DFT code, r²SCAN single point (25 atoms, 18 k-points): 22 s on 4 vCPUs (Intel Xeon).", "Our DFT code, r²SCAN single point (25 atoms, 48 k-points): 14 s on 16 vCPUs (Intel Xeon).", "Our DFT code, r²SCAN single point with band energies, 3 runs (25 atoms): from 15 s (24 k-points, bands at 4 k-points) to 28 s (18 k-points, bands at 37 k-points) on 16 vCPUs (Intel Xeon), summing to 67 s.", "Our DFT code, HSE06 single point with band energies (25 atoms, 18 k-points, bands at 2 k-points): 3.5 min on 32 vCPUs (Intel Xeon).", "Our DFT code, r²SCAN DFPT Γ-point phonons, permittivity and Born charges with their ground state (25 atoms, 18 k-points, further k-points of its own for the field's response): 3.1 min on 16 vCPUs (Intel Xeon).", "pydefect, finite-size charge corrections, 16 runs: 1 to 4 s each on 4 vCPUs, summing to 38 s.", "Its runs, timed or not, include those on the perfect crystal, and any on an element, but not those behind its hull of competing phases."]}}